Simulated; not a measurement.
{"formula": "YMg2Cr3S8", "space_group": "R-3m", "property": "orbital make-up of the electronic states", "method": {"name": "r²SCAN, with Löwdin's projections of the states", "program": "our DFT code", "known_error": "In our tests on 61 crystals, our DFT code and VASP agreed within 0.05 eV on a centre and 1 point on a share nine times in ten, but another choice of orbitals often changes a share by 10 to 60% of itself, and typically moves a centre by 0.1 eV, or by 0.3 for an early metal's d and 0.7 for a metal's p."}, "notes": ["Our DFT code projects the states on free atoms' orbitals, made orthogonal by Löwdin's method, and our own script averages over energy, so counts and shares are approximate.", "A shell's centre is the mean energy of the middle 80% of its filled states, over all its element's atoms, and its marks are the means around their 10% and 90% points. Its count includes its share of the bonds, so a formally empty shell has one too.", "Energies are from the valence-band top, and states are counted down to −17 eV. A shell may have gaps between its marks, so its centre is a mean and needn't be a level. Weight in a distant band can pull a mark far out, and the centre too.", "The shares of the highest filled and the lowest empty state are means over any states that are degenerate with them. Those within 0.3 eV can differ, since a flatter band nearby can outweigh that state.", "The rest of the states lies in shells that aren't named, such as most elements' outer s, or in no orbital, as between the atoms. Most metals' empty p shells aren't projected on, so their neighbours' counts and shares take in part of that weight.", "The d shell of Y is wide enough to take in part of the neighbours' states, so its weight in the filled states can be too high.", "The remaining notes are on the crystal's structure and ground state.", "r²SCAN can choose the wrong magnetic order, or give one to a crystal that really has none."], "caution": "The crystal's structure or ground state is in some doubt; see the notes after the results.", "structure": {"cell": {"a": 7.322, "c": 18.297}, "sites": [["Y", "3a", 0, 0, 0], ["Mg", "6c", 0, 0, 0.3755], ["Cr", "9d", 0.5, 0, 0.5], ["S", "6c", 0, 0, 0.2374], ["S", "18h", 0.1587, 0.8413, 0.0961]], "relaxed_in": "r²SCAN", "starting_structure": "a calculated one from the Materials Project"}, "values": {"filled_shells": {"Y 4d": {"electrons_per_atom": 1.8, "centre_eV": null, "lower_mark_eV": null, "upper_mark_eV": -1.1}, "Cr 3d": {"electrons_per_atom": 4.6, "centre_eV": -1.89, "lower_mark_eV": -4.6, "upper_mark_eV": -0.5}, "S 3p": {"electrons_per_atom": 4.9, "centre_eV": -2.41, "lower_mark_eV": -4.2, "upper_mark_eV": -0.6}}, "shares_within_0.3_eV_of_the_valence_band_top_percent": {"S 3p": 70, "Cr 3d": 27, "Y 4d": 1, "the rest": 3}, "shares_within_0.3_eV_of_the_conduction_band_bottom_percent": {"Cr 3d": 56, "S 3p": 27, "Y 4d": 3, "the rest": 14}, "shares_of_the_highest_filled_state_percent": {"S 3p": 65, "Cr 3d": 32, "the rest": 3}, "shares_of_the_lowest_empty_state_percent": {"Cr 3d": 59, "S 3p": 24, "Y 4d": 4, "the rest": 14}}, "ground_state": {"method": "r²SCAN", "program": "our DFT code", "energy_above_hull_meV_per_atom": 53, "magnetic_order": "antiferromagnetic"}, "notes_on_the_results": {"notes": ["Part of Y 4d lies far down, among the s bands, which pull its lower mark down to −12.1 eV, and can pull its centre too, which comes out at −3.85 eV, so neither is given as a value.", "The remaining notes are on the crystal's structure and ground state.", "Without a U, the gap in r²SCAN of a compound with moments on an open d shell can be several times too narrow."]}, "run_times": {"this_property": ["Our DFT code, r²SCAN single point with density of states (28 atoms, 4×4×4 k-mesh, 9×9×9 k-mesh for the density of states, spin-polarised): 68 s on 16 vCPUs (AMD EPYC)."]}}